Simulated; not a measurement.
{"step": "AlH(CH3)2Cl* → Al(CH3)2Cl* + H*", "face": "RuAl(100)", "about": "Part of a network of reactions for the thermal atomic layer deposition of RuAl on itself. The slab was cut from the crystal at rev-vdW-DF2's lattice (a = 2.993 Å), and is 8.8 Å thick, with its lowest 57% of atoms held and Al outermost. In rev-vdW-DF2 it had the lowest surface energy of 8 endings of 5 low-index faces that aren't polar, each in its smallest cell, at chemical potentials midway between those of the film's equilibria with its two neighbouring solids. In rev-vdW-DF2's tests of this slab with Cl, CO and an adatom, a finer k-mesh than the energies' moved an energy of adsorption by up to 0.02 eV (0.9%), a wider cell (where the site was the same) by 0.02 eV (0.9%), and more held layers by 0.02 eV (1.2%), where the percentages are of those energies' mean size.", "method": "Plane-wave PAW DFT in our DFT code. rev-vdW-DF2 made the structures and vibrations, from starts that learned potentials proposed, and r²SCAN+rVV10, optB88-vdW and RPBE are single points on those structures. optB88-vdW is close kin to rev-vdW-DF2, so their agreement shows little, and RPBE has no dispersion, so it binds large fragments too weakly. A star marks what is adsorbed. Each fragment is alone in its cell on a clean face, where a film that grows is crowded and rough. Energies are electronic, with no zero-point energy unless they say so. The slab is Al48Ru36, with its lowest 48 atoms held, in a cell of 1.07 nm² by 25 Å, with a dipole correction. Its k-mesh is 2×2 shifted for structures and 3×3 for energies, which are extrapolated from a Gaussian smearing of 0.2 eV. Each energy had a search for lower electronic states. rev-vdW-DF2's also tested for a magnet, and the other methods have spin only where it found one. Wavenumbers are with the slab held still, so by the reduced mass the stretch of a bond to one of its atoms is too low, by up to about half where that atom is much the lighter. Reactants and products are each at their lowest found, and apart, from runs that aren't among those timed here. For a metal complex that any cycle doses, a whole silane, H2, O2, O3 and N2O, that is only among the forms in which it lands from the gas. Atoms count as bonded within 1.22 times the sum of their covalent radii plus 0.1 Å, and hollows of different stacking aren't told apart.", "search": "The learned potential PET-MAD began 18 scans and 40 guesses with the bonds half made, and refined the lowest, which it also tried at 24 other places. Another learned potential climbed from 32 copies of the lowest tops. DFT tried 1 of the lowest paths, and a lower one may exist. Moves between sites and conformers are taken to be faster than the step. One calculator jumped between all these structures, which is the likely cause of any warning on its trajectory's energy.", "known_errors": ["Against 15 barriers of small molecules on Ru, Rh, Ir and NiAl, derived from measurements (three are those of functionals that match molecular beams, one of them RPBE), the mean absolute error was 0.41 eV (46% of the mean size) in rev-vdW-DF2, 0.50 (55%) in r²SCAN+rVV10, 0.35 (39%) in optB88-vdW and 0.16 (18%) in RPBE. On average rev-vdW-DF2 put the 7 from the gas 0.56 eV (77%) too low, the 5 splittings on the surface 0.29 eV (31%) too low and the 3 recombinations 0.28 eV (22%) too high. In rev-vdW-DF2, 29 differences between them of over 0.2 eV (0.87 on average) were 58% off, and 86% had the right sign. So rev-vdW-DF2 missed our pass mark (0.2 eV and 25%, with differences under 50% off and 85% right in sign). RPBE met it. Trends between faces are barely tested. No measured case had a halogen, a precursor or a large ligand, or was on Mo or a silicide.", "In all 26 whole reactions that were checked against tabulated enthalpies (of metal halides, carbonyls and RuO₄), all four methods put the way from the gaseous precursor to the film too far uphill, by a mean 1.6 to 1.9 eV a molecule (47% to 57% of the mean size). Their spread doesn't show this error, and how it's shared among the steps is unknown.", "A random 162 steps were searched again on PET-MAD alone, about three times as hard and from another seed. In rev-vdW-DF2 its top was over 0.1 eV lower (about 14% of a typical barrier) in 24, and that much higher in 11. Only 10 of the lower ones were converged saddles that lead to the products, and those were at most 0.5 eV lower.", "As a test of the program alone, VASP made r²SCAN+rVV10 single points on the same structures for 1099 steps of smaller fragments without spin. Its barriers differed from our DFT code's by a mean 0.004 eV (0.6% of their mean size), and by at most 0.03."], "outcome": "The top is a saddle that was converged on DFT's forces, with a negative curvature along its mode. DFT relaxations from its two sides gave the structures before and after it. Those could stop at 0.05 eV/Å, so either may be a shelf and no true minimum.", "top_above_the_reactants_eV": {"rev-vdW-DF2": 0.7, "r²SCAN+rVV10": 0.82, "optB88-vdW": 0.66, "RPBE": 0.6, "range": "0.22 eV, 32% of their mean size (0.16 eV without RPBE)"}, "reaction_energy_eV": {"rev-vdW-DF2": 0.33, "r²SCAN+rVV10": 0.45, "optB88-vdW": 0.27, "RPBE": 0.2, "range": "0.25 eV, 80% of their mean size (0.18 eV without RPBE)", "signs": "agree"}, "rates": {"about": "By transition-state theory, at kT/h over the highest in free energy of the top and the two sides, with no tunnelling, diffusion or count of equivalent paths. Where two fragments meet, a constant is per site, and is to be multiplied by both coverages. The adsorbate's atoms vibrate harmonically on a rigid slab, with imaginary modes and those under 50 cm⁻¹ raised to that, which understates the entropy of what is loosely bound.", "°C": [200, 300, 400], "forward": {"rev-vdW-DF2_zero_point_change_to_the_top_eV": -0.08, "rev-vdW-DF2_prefactor_over_the_top_at_300_°C_per_s": "7.0e+12", "log10_rate_constant_per_s": {"rev-vdW-DF2": [6.2, 7.4, 8.2], "r²SCAN+rVV10": [4.9, 6.3, 7.3], "optB88-vdW": [6.6, 7.7, 8.5], "RPBE": [7.2, 8.2, 9.0], "range": [2.3, 1.9, 1.7], "range_without_RPBE": [1.7, 1.4, 1.2]}}, "backward": {"rev-vdW-DF2_zero_point_change_to_the_top_eV": -0.06, "rev-vdW-DF2_prefactor_over_the_top_at_300_°C_per_s": "6.9e+12", "log10_rate_constant_per_s": {"rev-vdW-DF2": [9.4, 10.1, 10.5], "r²SCAN+rVV10": [9.5, 10.1, 10.5], "optB88-vdW": [9.3, 9.9, 10.4], "RPBE": [9.1, 9.8, 10.3], "range": [0.4, 0.3, 0.2], "range_without_RPBE": [0.2, 0.2, 0.1]}}}, "in_rev-vdW-DF2": {"apart": {"AlH(CH3)2Cl*": "Al to 4 Al and 1 Ru; C to 1 Al; Cl to 1 Al; H to 1 Al", "Al(CH3)2Cl*": "Al to 4 Al and 1 Ru; C to 1 Al; Cl to 1 Al", "H*": "H to 1 Al"}, "along_the_path": {"before": {"eV_against_the_top_on_the_structures_mesh": -0.7, "parting_Al1–H11_Å": 1.8, "bonded": "Al to 4 Al and 1 Ru; C to 1 Al; Cl to 1 Al; H to 1 Al"}, "top": {"eV_against_the_top_on_the_structures_mesh": 0.0, "parting_Al1–H11_Å": 3.22, "bonded": "Al to 4 Al and 1 Ru; C to 1 Al; Cl to 1 Al; H to 1 Al"}, "after": {"eV_against_the_top_on_the_structures_mesh": -0.37, "parting_Al1–H11_Å": 4.55, "bonded": "Al to 4 Al and 1 Ru; C to 1 Al; Cl to 1 Al; H to 1 Al"}}, "at_the_top": {"bonds_to_the_slab_Å": {"Al1–Ru(s)": [2.59], "Al1–Al(s)": [2.62, 2.82, 2.88, 3.01], "C6–Al(s)": [2.27], "Cl10–Al(s)": [2.35], "H11–Al(s)": [1.78]}, "own_bonds_Å": {"Al1–C2": 1.98, "Al1–C6": 2.13, "Al1–Cl10": 2.39}, "bader_charge_e": -1.14, "bader_charges_e": {"Al1": 2.1, "C2": -0.7, "C6": -0.88, "Cl10": -0.89}, "work_function_eV": {"clean": 3.36, "with_it": 3.88}, "d_band_centre_of_the_bonded_atoms_when_clean_eV": -1.24, "largest_move_of_a_slab_atom_Å": 0.49, "wavenumbers_cm-1": "137i 80 88 103 118 142 177 188 194 207 217 280 297 427 513 608 625 632 656 660 1177 1190 1202 1379 1388 1391 1395 2907 2908 2954 2975 3001 3004", "structure_Å": "Al1 0.00 0.00 1.81; C2 -1.28 0.61 3.19; H3 -2.27 0.12 3.07; H4 -1.46 1.70 3.16; H5 -0.91 0.35 4.19; C6 1.92 0.62 2.47; H7 1.71 0.04 3.39; H8 1.85 1.69 2.73; H9 2.99 0.39 2.30; Cl10 0.23 -2.28 2.51; H11 0.13 3.20 1.49; Ru(s) -0.18 0.00 -0.77; Al(s) 0.23 -2.27 0.15; Al(s) -0.58 2.28 0.15; Al(s) 2.03 0.43 0.21; Al(s) -2.39 -0.49 0.05"}}, "run_times": ["a search for a fragment's poses with the learned potential PET-MAD (95 atoms): 408 s on 16 vCPUs (AMD EPYC).", "a search for a step's saddles with the learned potential PET-MAD (95 atoms): 1,507 s on 16 vCPUs (AMD EPYC).", "rev-vdW-DF2 search for a saddle and its ends in our DFT code, with the learned potential PET-MAD choosing the steps (95 atoms): 536 s on 16 vCPUs (AMD EPYC).", "rev-vdW-DF2 relaxation of a slab in our DFT code (84 atoms): 28 s on 16 vCPUs (AMD EPYC).", "rev-vdW-DF2 single point on a slab in our DFT code, with a search for lower electronic states, 3 runs (84 to 95 atoms): 19 to 294 s each on 16 vCPUs (AMD EPYC).", "r²SCAN+rVV10 single point on a slab in our DFT code, with a search for lower electronic states, 2 runs (84 to 95 atoms): 89 to 168 s each on 16 vCPUs (AMD EPYC).", "optB88-vdW single point on a slab in our DFT code, with a search for lower electronic states, 2 runs (84 to 95 atoms): 42 to 63 s each on 16 vCPUs (AMD EPYC).", "RPBE single point on a slab in our DFT code, with a search for lower electronic states, 2 runs (84 to 95 atoms): 21 to 52 s each on 16 vCPUs (AMD EPYC).", "searches for saddles and their ends with a learned potential, and not DFT (95 atoms): 22 s on one shared H100.", "rev-vdW-DF2 force constants of an adsorbate by finite differences in our DFT code, 2 runs (95 atoms): 553 to 634 s each on 16 vCPUs (AMD EPYC, Intel Xeon)."]}